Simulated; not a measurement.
{"formula": "CuTi2Te4", "space_group": "Fd-3m", "property": "band gap", "method": {"name": "HSE06, without phonons or spin–orbit coupling", "program": "dft", "known_error": "In our tests HSE06 left no gap in two magnets that are measured to have one of about 1 eV or more."}, "notes": ["The calculation keeps the crystal's symmetry, so it could miss a gap that needs orbitals or charges to order, or atoms to pair.", "The remaining notes are on the crystal's structure and ground state.", "r²SCAN+rVV10 can give a metal moments that are too large, or that the real one lacks, and can choose the wrong order."], "values": {"band_gap_eV": 0.0, "sizes_of_the_largest_moments_within_atomic_spheres_μB": {"Ti": 0.73}}, "structure": {"origin_choice": 2, "cell": {"a": 11.306}, "sites": [["Cu", "8a", 0.125, 0.125, 0.125], ["Ti", "16d", 0.5, 0.5, 0.5], ["Te", "32e", 0.2532, 0.2532, 0.2532]], "relaxed_in": "r²SCAN+rVV10", "starting_structure": "a guess, made by putting other elements into another crystal's structure, and relaxing or resizing it with learned potentials"}, "ground_state": {"method": "r²SCAN+rVV10", "program": "dft", "energy_above_hull_meV_per_atom": 41, "band_gap_eV": 0.0, "band_gap_with_spin_orbit_eV": 0.0, "magnetic_order": "ferromagnetic"}, "notes_on_the_results": {"notes": ["Neither spin has a gap at the Fermi level in HSE06."]}, "run_times": {"this_property": ["HSE06 single point with band energies (14 atoms, 4×4×4 k-mesh, bands at 5 k-points, spin-polarised): 2.1 min on 16 vCPUs (AMD EPYC).", "HSE06 single point with band energies (14 atoms, 4×4×4 k-mesh, bands at 5 k-points, spin-polarised): 82 s on 32 vCPUs (Intel Xeon).", "PBEsol+U single point, 6 runs (14 atoms, 2×2×2 k-mesh, spin-polarised): 8 to 23 s each on 4 vCPUs, summing to 73 s.", "PBEsol+U search for the lowest filling of the orbitals (14 atoms, 2×2×2 k-mesh, spin-polarised, light settings): 3.7 min on 4 vCPUs (AMD EPYC).", "Together these used 97 vCPU-minutes."]}}